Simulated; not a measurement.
{"formula": "Ba4Sn2O", "space_group": "P2_1/m", "property": "surface energy and work function", "of": {"face": "(0 1 0)", "termination": "half a plane of Ba, with Ba2Sn2O at 1.88 Å and 2 Ba at 3.79 Å beneath it as cut"}, "method": {"name": "r²SCAN on a slab", "program": "dft", "known_error": "In our r²SCAN tests, work functions were 0.2 eV too low on average and up to 0.7 (37 faces of 16 crystals), and five elements' mean surface energies within 21% of measurement; compounds' are untested."}, "notes": ["The surface stress is rough: in our test on one face of a metal, it went from 0.8 to 1.9 N/m with the mesh and the thickness.", "The cut leaves half of one plane on each side, and a face that ends in a whole plane can have very different values.", "The cut breaks 5.5 Ba–Sn (3.61 to 3.68 Å) bonds per nm², for the two new faces together.", "The slab is bare and stoichiometric. A learned potential (PET-OMat) chose its cut and starting positions, from which r²SCAN relaxed it. A reconstruction may have been missed, and no other thickness was tried.", "The values leave out spin–orbit coupling."], "caution": "Some of these results are doubtful; see the notes after them.", "structure": {"cell": {"a": 8.376, "b": 7.612, "c": 8.923, "beta": 104.19}, "sites": [["Ba", "2e", 0.076, 0.25, 0.377], ["Ba", "2e", 0.5858, 0.25, 0.4387], ["Ba", "4f", 0.2723, 0.0026, 0.0656], ["Sn", "2e", 0.3591, 0.25, 0.7425], ["Sn", "2e", 0.9981, 0.25, 0.7585], ["O", "2e", 0.3152, 0.25, 0.2511]], "relaxed_in": "r²SCAN", "starting_structure": "a calculated one from the Alexandria database", "slab": {"atoms": 28, "thickness_A": 15.2, "surface_cell": {"a": 8.38, "b": 8.92, "gamma": 104.2}}}, "values": {"surface_energy_J_per_m2": 0.38, "work_function_eV": 1.8, "tensile_surface_stress_averaged_over_directions_N_per_m": 0.3, "outer_atoms_move_out_from_slab_middle_A": {"Ba": -0.28}}, "ground_state": {"method": "r²SCAN", "program": "dft", "energy_above_hull_meV_per_atom": 90, "magnetic_order": "none"}, "notes_on_the_results": {"notes": ["Relaxing moves Sn atoms by up to 1.1 Å, so the values are of a face that has rearranged, and may no longer end as it was cut.", "The atoms of so soft a crystal can stay where the learned potential left them, with forces under the limit, so the outer atoms' moves are unsure.", "The remaining notes are on the crystal's structure and ground state.", "The ground state's bands, in r²SCAN, touch or overlap only slightly, and that functional can close a real gap."]}, "run_times": {"this_property": ["The learned potential PET-OMat, first guess at the structure, which DFT may not use (14 atoms): 10 s on 4 vCPUs (AMD EPYC).", "The learned potential PET-OMat, screening and relaxations of candidate slabs, 3 runs (at most 112 atoms): from 63 s (1 face) to 6.9 min (13 faces) on 16 vCPUs (AMD EPYC), summing to 10 min.", "r²SCAN relaxation in a fixed cell (28 atoms, 20 k-points, cell with vacuum, 6 steps): 68 s on 16 vCPUs (AMD EPYC).", "r²SCAN relaxation in a fixed cell (28 atoms, 25 k-points, cell with vacuum, 7 steps): 5 s on one H100 GPU.", "r²SCAN single point, 3 runs: from 1.9 min (14 atoms, 420 k-points) to 2.7 min (28 atoms, 35 k-points, cell with vacuum) on 4 vCPUs, summing to 6.8 min.", "r²SCAN single point (28 atoms, 49 k-points, cell with vacuum): 66 s on 16 vCPUs (AMD EPYC).", "r²SCAN relaxation in a fixed cell, 2 runs (28 atoms, 25 k-points, cell with vacuum): 34 s (5 steps) and 47 s (6 steps) on 16 vCPUs (AMD EPYC).", "r²SCAN single point, 3 runs: from 36 s (28 atoms, 56 k-points, cell with vacuum) to 39 s (14 atoms, 448 k-points) on 16 vCPUs (AMD EPYC), summing to 1.9 min.", "Together these used 4.6 vCPU-hours and 5 s of an H100.", "These runs were for 4 cuts of its faces together."]}}